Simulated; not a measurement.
{"material": "La2NiGa10", "space_group": "I4/mmm (139)", "method": "Plane-wave PAW DFT in our DFT code, on a perfect, fully ordered crystal, which may really be disordered, or stable only at another pressure or temperature. The main method, r²SCAN, relaxed it at 0 K within its space group, and searched its primitive cell for a lower electronic or magnetic state. Its Fermi surface is in r²SCAN, PBEsol, LAK (the meta-GGA of Lebeda, Aschebrock and Kümmel), HSE06 and r²SCAN with spin–orbit coupling, all from that structure and any moments, with no further search. Spin–orbit coupling is left out unless it's named. The interpolated bands were cut into sheets at a row of energies, for a thermal mean at 295 K, and Chambers's formula was summed over the electrons' semiclassical orbits on them, without magnetic breakdown. Except in any section on phonons, the scattering isn't calculated. Every state is assumed to have either the same mean free path λ or the same relaxation time, whose size then cancels from the weak-field Hall coefficient. In r²SCAN, PBEsol, LAK, HSE06 and r²SCAN with spin–orbit coupling the sheets are the program's coarser ones, since the run with the usual ones failed. The Hall tensors for assumed scattering in r²SCAN, PBEsol, LAK, HSE06 and r²SCAN with spin–orbit coupling, at 295 K, and any bands' parts of them, come instead from further runs, in which our own code summed the weak-field limit of Chambers's formula over the sheets' triangles, with no orbits. Those sheets were cut at the usual accuracy, though in PBEsol, LAK and HSE06 without the program's optional refinement.", "definitions": "The Hall tensor R is that of E = (R B) × J, and is negative for electrons. Its mean is a third of its trace. The Hall density is 1/|eR|, from that mean, and counts the carriers only for a single round pocket. ρλ is the resistivity times an equal path, and its mean is that of the mean conductivity. The Hall mobility is the size of the mean R over the mean resistivity, so in an anisotropic metal it mixes directions. It's left out where the anisotropy is extreme, or puts it above the mobility for every choice of axes. The ballistic conductance is per area of the named plane. x lies along a, y in the plane of a and b, and z at right angles to both.", "tests": "Our tests, as shares of a Hall tensor's largest component (or of 0.5e-10 m³/C, if that is more), for assumed scattering: in the main method, finer meshes and sheets moved about 4,000 metals' tensors at 0 K by a median 0.3%, about one in 100 by over 10%, and the worst by 56%. Our own sum over the triangles stands in for the orbits where the usual sheets failed, where ρλ differs over tenfold between directions, or where the tensors at 0 and 295 K lie very far apart. In PBEsol, VASP with BoltzTraP2 repeated 131 cells of up to 8 atoms within a median 2.5% for equal paths and 5% for equal times, though a tenth were over about 20% off, and the worst 73%. The finer settings moved the mean transverse magnetoresistance at 100 T nm by a median 0.3% of itself and up to 20%, where it's over 0.001%. HSE06's k-mesh is twice as coarse as the others', and neither it nor the phonons' meshes were tested.", "lab_check": "Our Hall coefficients missed their lab check, which was fixed beforehand for equal paths. In 15 nonmagnetic compounds at room temperature, two of them silicides and none an aluminide, the main method's differed from the measured ones by a median 59%, with one sign wrong, and 5 of 14 elements' signs were wrong too. For equal times the compounds' differed by 57%, with no sign wrong. With the phonons' own scattering they differed by 39%, with no sign wrong, in the 14 that gave a value. Most of the measurements are of films or were read off figures, and three doubtful ones were left out. Other studies of three of our worst misses, which we looked for only afterwards, differ from those used by up to tenfold and lie nearer to ours, so these figures may overstate our errors up to twofold.", "doubts": ["Some of these results are doubtful; see the notes after them."], "with_the_phonons'_scattering": "Its phonons weren't calculated, so its stability is unchecked too.", "Hall_coefficient_at_295_K_for_assumed_scattering_1e-10_m3_C": {"r²SCAN": {"equal_mean_free_paths": {"field along a": 14.7, "field along c": -1.11, "mean": 9.42}, "equal_relaxation_times": {"field along a": 13.6, "field along c": 5.13, "mean": 10.8}}, "PBEsol": {"equal_mean_free_paths": {"field along a": 10.2, "field along c": -0.539, "mean": 6.65}, "equal_relaxation_times": {"field along a": 8.23, "field along c": 3.97, "mean": 6.81}}, "LAK": {"equal_mean_free_paths": {"field along a": 18.6, "field along c": -1.47, "mean": 11.9}, "equal_relaxation_times": {"field along a": 19.0, "field along c": 6.04, "mean": 14.7}}, "HSE06": {"equal_mean_free_paths": {"field along a": 13.3, "field along c": 0.667, "mean": 9.08}, "equal_relaxation_times": {"field along a": 10.8, "field along c": 5.07, "mean": 8.86}}, "r²SCAN with spin–orbit coupling": {"equal_mean_free_paths": {"field along a": 14.7, "field along c": -1.1, "mean": 9.44}, "equal_relaxation_times": {"field along a": 13.7, "field along c": 4.91, "mean": 10.8}}}, "its_mean_for_equal_paths": {"sign": "All 5 methods with a value have it positive, though they share that assumption.", "range_across_methods_1e-10_m3_C": 5.25, "as_percent_of_their_mean_size": 56.0}, "from_that_mean": {"r²SCAN": {"sign": "as of holes", "Hall_density_1e22_per_cm3": 0.663, "Hall_density_per_atom": 0.125, "Hall_mobility_for_each_nm_of_path_cm2_V_s": 3.27}, "PBEsol": {"sign": "as of holes", "Hall_density_1e22_per_cm3": 0.939, "Hall_density_per_atom": 0.178, "Hall_mobility_for_each_nm_of_path_cm2_V_s": 2.44}, "LAK": {"sign": "as of holes", "Hall_density_1e22_per_cm3": 0.523, "Hall_density_per_atom": 0.099, "Hall_mobility_for_each_nm_of_path_cm2_V_s": 3.83}, "HSE06": {"sign": "as of holes", "Hall_density_1e22_per_cm3": 0.687, "Hall_density_per_atom": 0.13, "Hall_mobility_for_each_nm_of_path_cm2_V_s": 3.25}, "r²SCAN with spin–orbit coupling": {"sign": "as of holes", "Hall_density_1e22_per_cm3": 0.661, "Hall_density_per_atom": 0.125, "Hall_mobility_for_each_nm_of_path_cm2_V_s": 3.23}}, "by_band_in_r²SCAN_for_equal_paths": {"about": "The bands near the Fermi level, upwards in energy, but for those with next to no part. Two that a screw axis sticks together on a face of the zone count as one.", "bands": [{"percent_of_the_conductivity": 0.4, "part_of_the_mean_Hall_coefficient_1e-10_m3_C": 0.883}, {"percent_of_the_conductivity": 46.7, "part_of_the_mean_Hall_coefficient_1e-10_m3_C": 25.6}, {"percent_of_the_conductivity": 52.6, "part_of_the_mean_Hall_coefficient_1e-10_m3_C": -16.9}, {"percent_of_the_conductivity": 0.2, "part_of_the_mean_Hall_coefficient_1e-10_m3_C": -0.217}]}, "magnetoresistance": {"about": "The rise of the resistivity in a field, in % and to no finer than 0.001, for equal paths. It depends only on the field times the path. A mean is over fields and currents along x, y and z. These values have no lab check.", "transverse_mean": {"r²SCAN": {"100 T nm": 9.1, "1000 T nm": 200.0}, "PBEsol": {"100 T nm": 8.5, "1000 T nm": 170.0}, "LAK": {"100 T nm": 9.5, "1000 T nm": 220.0}, "HSE06": {"100 T nm": 8.7, "1000 T nm": 200.0}, "r²SCAN with spin–orbit coupling": {"100 T nm": 8.7, "1000 T nm": 200.0}}, "longitudinal_mean": {"r²SCAN": {"100 T nm": 4.5, "1000 T nm": 38.0}, "PBEsol": {"100 T nm": 4.0, "1000 T nm": 36.0}, "LAK": {"100 T nm": 4.5, "1000 T nm": 37.0}, "HSE06": {"100 T nm": 4.1, "1000 T nm": 36.0}, "r²SCAN with spin–orbit coupling": {"100 T nm": 4.1, "1000 T nm": 37.0}}, "in_r²SCAN_at_100_T_nm": {"field along x": {"current along x": 4.1, "current along y": 6.0, "current along z": 10.0}, "field along y": {"current along x": 6.0, "current along y": 4.1, "current along z": 10.0}, "field along z": {"current along x": 11.0, "current along y": 11.0, "current along z": 5.2}}}, "Fermi_surface": {"r²SCAN": {"rho_lambda_1e-16_ohm_m2": {"along a": 22.7, "along c": 62.9, "mean": 28.8}, "mean_speed_1e5_m_s": 6.9, "ballistic_conductance_1e15_S_m2": {"(001)": 0.144, "(100)": 0.309, "(110)": 0.29, "(101)": 0.306, "(111)": 0.289}}, "PBEsol": {"rho_lambda_1e-16_ohm_m2": {"along a": 21.8, "along c": 54.2, "mean": 27.3}, "mean_speed_1e5_m_s": 6.54, "ballistic_conductance_1e15_S_m2": {"(001)": 0.163, "(100)": 0.32, "(110)": 0.307, "(101)": 0.318, "(111)": 0.306}}, "LAK": {"rho_lambda_1e-16_ohm_m2": {"along a": 24.3, "along c": 72.6, "mean": 31.2}, "mean_speed_1e5_m_s": 7.18, "ballistic_conductance_1e15_S_m2": {"(001)": 0.128, "(100)": 0.288, "(110)": 0.269, "(101)": 0.286, "(111)": 0.268}}, "HSE06": {"rho_lambda_1e-16_ohm_m2": {"along a": 21.8, "along c": 65.2, "mean": 28.0}, "mean_speed_1e5_m_s": 7.8, "ballistic_conductance_1e15_S_m2": {"(001)": 0.144, "(100)": 0.319, "(110)": 0.302, "(101)": 0.317, "(111)": 0.301}}, "r²SCAN with spin–orbit coupling": {"rho_lambda_1e-16_ohm_m2": {"along a": 23.0, "along c": 64.4, "mean": 29.2}, "mean_speed_1e5_m_s": 6.82, "ballistic_conductance_1e15_S_m2": {"(001)": 0.141, "(100)": 0.305, "(110)": 0.286, "(101)": 0.302, "(111)": 0.285}}}, "at_0_K": {"Hall_coefficient_1e-10_m3_C": {"r²SCAN": {"equal_mean_free_paths": {"field along a": 18.8, "field along c": -0.513, "mean": 12.3}, "equal_relaxation_times": {"field along a": 19.0, "field along c": 6.17, "mean": 14.8}}}, "largest_change_of_a_component_with_finer_meshes_and_sheets_in_r²SCAN": {"equal_mean_free_paths": {"1e-10_m3_C": 0.046, "percent_of_the_largest_component": 0.2}, "equal_relaxation_times": {"1e-10_m3_C": 0.083, "percent_of_the_largest_component": 0.4}}}, "copper_calculated_likewise": {"Hall_coefficient_at_295_K_1e-10_m3_C": {"with_the_phonons'_scattering": {"r²SCAN": -0.399, "PBEsol": -0.389, "RPBE": -0.477}, "equal_mean_free_paths": {"r²SCAN": -0.357, "PBEsol": -0.358, "LAK": -0.35, "HSE06": -0.375}, "equal_relaxation_times": {"r²SCAN": -0.452, "PBEsol": -0.453, "LAK": -0.444, "HSE06": -0.472}}, "transverse_magnetoresistance_at_100_T_nm_percent": {"r²SCAN": 0.027, "PBEsol": 0.027, "LAK": 0.027, "HSE06": 0.028}}, "structure_in_r²SCAN": {"conventional_cell": {"lengths_A": [4.3423, 4.3423, 26.0966], "angles_deg": [90.0, 90.0, 90.0]}, "primitive_vectors_A": [[-2.1712, 2.1712, 13.0483], [2.1712, -2.1712, 13.0483], [2.1712, 2.1712, -13.0483]], "fractional_sites": [["La", 0.143, 0.143, 0.0], ["La", 0.857, 0.857, 0.0], ["Ni", 0.0, 0.0, 0.0], ["Ga", 0.75, 0.25, 0.5], ["Ga", 0.25, 0.75, 0.5], ["Ga", 0.3035, 0.3035, 0.0], ["Ga", 0.6965, 0.6965, 0.0], ["Ga", 0.3969, 0.3969, 0.0], ["Ga", 0.6031, 0.6031, 0.0], ["Ga", 0.5483, 0.0483, 0.5], ["Ga", 0.0483, 0.5483, 0.5], ["Ga", 0.4517, 0.9517, 0.5], ["Ga", 0.9517, 0.4517, 0.5]]}, "notes_on_the_results": {"doubts": ["For a field along at least one axis, the Hall coefficient's sign depends on the scattering.", "In r²SCAN its bands' parts of the mean Hall coefficient for equal paths nearly cancel, so unequal scattering could change even its sign.", "In r²SCAN its ρλ differs 2.8-fold between directions, so a polycrystal's Hall coefficient can lie far from this mean."]}, "run_times": ["relaxation of the crystal in our DFT code, with no result as it ran out of memory: 459 s on 32 vCPUs (Intel Xeon).", "r²SCAN relaxation of the crystal, with a search for lower electronic states, in our DFT code (13 atoms): 146 s on one H100.", "r²SCAN Fermi sheets at 295 K, with their orbits in a magnetic field, in our DFT code, in which at least one calculation stopped for want of memory: 246 s on 16 vCPUs (Intel Xeon).", "r²SCAN Fermi sheets at 295 K, with their orbits in a magnetic field, in our DFT code (13 atoms): 172 s on 16 vCPUs (AMD EPYC).", "r²SCAN Fermi sheets at 0 K, with their orbits in a magnetic field, in our DFT code, 2 runs (13 atoms): 210 to 620 s each on 16 vCPUs (Intel Xeon).", "PBEsol Fermi sheets at 295 K, with their orbits in a magnetic field, in our DFT code, in which at least one calculation stopped for want of memory: 303 s on 16 vCPUs (AMD EPYC).", "PBEsol Fermi sheets at 295 K, with their orbits in a magnetic field, in our DFT code (13 atoms): 170 s on 16 vCPUs (Intel Xeon).", "LAK Fermi sheets at 295 K, with their orbits in a magnetic field, in our DFT code, in which at least one calculation stopped for want of memory: 187 s on 16 vCPUs (Intel Xeon).", "LAK Fermi sheets at 295 K, with their orbits in a magnetic field, in our DFT code (13 atoms): 211 s on 16 vCPUs (Intel Xeon).", "HSE06 Fermi sheets at 295 K, with their orbits in a magnetic field, in our DFT code, in which at least one calculation stopped for want of memory: 845 s on 16 vCPUs (Intel Xeon).", "HSE06 Fermi sheets at 295 K, with their orbits in a magnetic field, in our DFT code (13 atoms): 168 s on 16 vCPUs (AMD EPYC).", "r²SCAN with spin–orbit coupling Fermi sheets at 295 K, with their orbits in a magnetic field, in our DFT code, in which at least one calculation stopped for want of memory, 2 runs: 228 to 472 s each on 16 vCPUs (AMD EPYC, Intel Xeon).", "r²SCAN with spin–orbit coupling Fermi sheets at 295 K, with their orbits in a magnetic field, in our DFT code (13 atoms): 436 s on 32 vCPUs (Intel Xeon).", "r²SCAN Fermi sheets at 295 K, for the sum over their triangles, in our DFT code, in which at least one calculation stopped for want of memory: 129 s on 16 vCPUs (AMD EPYC).", "r²SCAN Fermi sheets at 295 K, for the sum over their triangles, in our DFT code (13 atoms): 532 s on 32 vCPUs (AMD EPYC).", "PBEsol Fermi sheets at 295 K, for the sum over their triangles, in our DFT code, in which at least one calculation stopped for want of memory: 187 s on 16 vCPUs (AMD EPYC).", "PBEsol Fermi sheets at 295 K, for the sum over their triangles, in our DFT code (13 atoms): 89 s on 32 vCPUs (AMD EPYC).", "LAK Fermi sheets at 295 K, for the sum over their triangles, in our DFT code (13 atoms): 240 s on 16 vCPUs (Intel Xeon).", "HSE06 Fermi sheets at 295 K, for the sum over their triangles, in our DFT code (13 atoms): 423 s on 16 vCPUs (AMD EPYC).", "r²SCAN with spin–orbit coupling Fermi sheets at 295 K, for the sum over their triangles, in our DFT code, in which at least one calculation stopped for want of memory, 2 runs: 418 to 701 s each on 16 vCPUs (Intel Xeon).", "r²SCAN with spin–orbit coupling Fermi sheets at 295 K, for the sum over their triangles, in our DFT code, in which at least one calculation stopped for want of memory, 2 runs: 299 to 433 s each on 32 vCPUs (AMD EPYC, Intel Xeon).", "r²SCAN with spin–orbit coupling Fermi sheets at 295 K, for the sum over their triangles, in our DFT code, 2 runs (13 atoms): 274 to 3,039 s each on 32 vCPUs (AMD EPYC)."]}